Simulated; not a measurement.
{"film": "amorphous In–Sc oxide (In:Sc = 5:1)", "defect": "one H in an oxygen vacancy", "series": "Single H atoms in oxygen vacancies in amorphous In–Sc oxide (In:Sc = 5:1), from site to site", "method": "Plane-wave PAW DFT in our DFT code, at the one k-point (¼, ¼, ¼) and at the film's own fixed lattice. r²SCAN found the structures, with the middle of a smooth cutoff at 330 eV in the searches and then at 540 eV. HSE06, DD-PBE0 and HISS are single points at those structures, at 510 eV. DD-PBE0 has 1/ε∞ = 0.246 of exact exchange, by the film's calculated ε∞, and HISS is a double range-separated hybrid. An even number of electrons was relaxed without spin, and then tested for a lower magnetic state in r²SCAN, but in the hybrids only at saddles with a narrow gap. \"HSE06, relaxed\" is no single point, but has each structure converged again in HSE06. At each charge DFT relaxed starting structures about the site, and for a full shell that stayed there a learned potential proposed more. The lowest form at the site was taken, which needn't be the lowest in the cell. Where hops were searched, it then settled, step by step, into any lower minimum that it reaches with its electrons kept, either over less than 0.2 eV or, if that minimum is no hop away, by a way no higher than its lowest hop. Values are for the settled form unless they say otherwise. Only forms with the H on metal were searched, and a hydroxyl beside trapped electrons may lie lower, as one did by 1.1 eV in r²SCAN in a cell of amorphous SnO₂. Further electrons count as the defect's if a metal within 4.2 Å of the H has a good share of them, so their trap may be a new bond beside it. Some starts at −1 moved metals, an O or the H by 1 to 3 Å to make room for one, and how fast such a form arises is unknown. The learned potential followed up only the first round of those starts, and only where that gave a new or lower form. A formation energy has the Fermi level at the conduction edge, counts O from ½O₂ and H from ½H₂ at rest, and has Kumagai and Oba's correction for a charge's images. A level (q/q′) is the Fermi level at which those charges tie. Levels are counted from the same method's conduction edge in the perfect cell, with its atoms at rest, so a negative one is in the gap and a positive one in the band. That edge is at Γ, from a 2×2×2 mesh. Electrons that spread over more than a quarter of the atoms are the band's, and give no value. Atoms' shares and charges, lengths and harmonic wavenumbers are r²SCAN's. A free energy adds the ideal gas and three modes for each atom that comes or goes, and no other change in the film's vibrations or edges. To see whether the glass itself had relaxed, each full shell's form was undone, with any missing O put back in the best of up to 25 holes. A form one hop away wasn't, and may include such a gain. It's the end of one of the lowest few hops, and others may end lower. A metal counts as bonded to O and to H within 2.65 and 2.45 Å for In and 2.7 and 2.5 Å for Sc. A bond to O is broken or made if it passes that by 0.15 Å on both sides. Coordinates are in Å from the O, the vacant site, the H or the middle of two H.", "film's_making": "The film is modelled by 6 cubic and periodic cells of 150 atoms, with no surface and no hydrogen of their own. They're fully oxidised (In at +3, Sc at +3), so no cation dopes them, and they have no carriers. A learned potential cooled each from a melt, at 30 K/ps from 1,900 to 700 K, at no pressure. Its cations began mixed at random, and cells so small can't show whether they would separate. 2 more of this film's cells were dropped for beginning to crystallise. r²SCAN relaxed the cells to zero pressure, though a cube keeps a shear stress, mostly of 1 to 2 GPa, and aged them: it put a vacancy (neutral, and +2) or a proton at each O, or a hydride beside each metal atom, relaxed, undid that and relaxed again, and kept forms that were over 0.04 eV lower with no O–O or metal–metal bond. A wider search can still find lower ones. A sputtered or ALD film isn't made so, and its structure may differ.", "known_errors": "A random sample of defects was repeated, across some tens of amorphous oxides of In or Sn with various other cations. At the same structures, 34 r²SCAN levels differed in VASP by 0.03 eV, and 70 formation energies by 0.05 (root mean squares; 2 and 4% of the gap). From each method's conduction edge, 136 levels lay on average 0.53 eV higher in r²SCAN than in the RPA with G₀W₀'s edge, and 0.38 higher in HSE06 (20 and 14% of G₀W₀'s gap). DD-PBE0's and HISS's differed from the RPA's by 2 and 4% of it (root mean squares), though their gaps are 19 and 23% wider. None of those was a one-electron level, or that of a hydroxyl's own search. The following tests are of the same methods in amorphous In–Ga–Zn oxides, and not in this film. At 34 sites r²SCAN's search was repeated with twice the effort and another seed. Of their 60 forms, 49 kept their energy within 0.05 eV. Seven came out lower, by up to 0.4 eV (about 30% of r²SCAN's gap), and four higher, by up to 0.75. Forms in five compositions were relaxed again in cells eight times as large, in r²SCAN at the lower cutoff and with no new search. Some bare vacancies then gave their electrons to the band, and fell by 0.4 to 1.5 eV (30% of r²SCAN's gap or more), so the small cell can hold forms that a film wouldn't. They were all three neutral ones whose filled level lay within 0.3 eV of the conduction edge, three of 13 from there to 0.7, and seven of nine at +1 within 0.6, but none of 13 deeper forms. With electrons kept at the defect, 39 levels moved by 0.05 eV (root mean square; 4% of that gap), and 81 formation energies by 0.06, but 20 others, in which more than five atoms move over 0.5 Å, by 0.18 (15%). Those tests were made before starts that rearrange the film were added at −1. With about twice the starts, that form's energy then stayed within 0.05 eV at 11 of 16 sites, fell at two, by up to 0.7 eV (about half of r²SCAN's gap), and rose at three, by up to 0.5. In cells eight times as large, 20 forms with two electrons trapped beside one H were relaxed again too. Five of the nine whose filled level lay over r²SCAN's conduction edge or within 0.3 eV of it gave them to the band, but none of 11 deeper ones. With their electrons kept, their levels moved by 0.05 eV (root mean square; 3% of r²SCAN's gap).", "lab_check": "Nothing that this method gives for defects in this film has been checked against measurements. Against six measured amorphous oxides with Sn or Mg, HSE06's gaps were on average 31% too narrow, and HISS's and DD-PBE0's 12 and 15% off (root mean squares). What follows is of the same method in oxides of In, Ga and Zn alone. We found no measured thermodynamic level or formation energy of this defect in an amorphous film, so those and their trends with composition are unchecked. In crystalline ZnO, r²SCAN makes H on an O site a shallow donor, as is observed. Five of hydrogen's harmonic wavenumbers in crystalline ZnO and In₂O₃ were 5.3% from measured ones in r²SCAN (root mean square, with the stretches' anharmonicity taken out), which just misses our bar of 5%. This defect's two were 8% low and 5% high. HSE06's gap of amorphous InGaZnO₄ is 21% under measured ones, and DD-PBE0's and HISS's are 8 to 9% over.", "cell": {"atoms": "In50 Sc10 O90", "side_Å": 12.52, "film's_density_g/cm³": 6.45}, "site": "cell 4, site 125 (In3Sc), an O that was chosen at random, apart from its cell's others", "that_O_in_the_perfect_film": {"its_metals_(and_how_many_O_each_has)": "Sc at 2.13 Å (6 O), In at 2.18 Å (6 O), In at 2.22 Å (6 O), In at 2.29 Å (5 O)", "Bader_charge_e": -1.33, "electron's_potential_energy_over_the_mean_at_O_eV": 0.16, "atoms_within_3.5_Å_xyz": "O 0.00 0.00 0.00; Sc 0.42 -0.80 -1.93; In -1.94 0.05 0.98; In 1.33 -0.09 1.77; In 0.63 2.17 -0.40; O 0.73 1.99 1.70; O 1.37 1.15 -2.07; O 2.91 0.15 0.40; O -0.62 -0.69 2.82; O -2.12 -2.00 0.65; O -2.66 1.24 -0.63; O -1.70 -1.09 -2.48; O -0.11 -2.97 -1.55; O 2.24 -1.68 -1.86"}, "cell's_gap_eV": {"r²SCAN": 1.44, "HSE06": 2.35, "DD-PBE0": 3.01, "HISS": 3.24, "HSE06, relaxed": 2.47}, "calculated_static_permittivity_in_the_correction": 18.0, "charges": [{"charge": "+1", "starting_structures": "28", "hydrogen_is": "H on metal", "hydrogen": [{"nearest_O_Å": 2.692, "its_metals": "In at 1.88 Å (5 O), Sc at 2.28 Å (5 O)", "Bader_charge_e": -0.53}], "from_the_chosen_site_Å": 0.74, "film's_change": {"furthest_move": "O by 0.78 Å", "move_over_0.5_Å": "1 O"}, "atoms_within_3.5_Å_xyz": "H 0.00 0.00 0.00; In 1.06 0.48 1.48; Sc 0.14 -0.21 -2.27; In -2.33 0.73 0.89; O -2.34 -1.27 0.37; O 2.71 0.57 0.18; O -1.05 0.01 2.60; O 0.31 2.52 1.31; O 0.87 1.75 -2.16; O -0.40 -2.35 -1.78; O -2.23 1.87 -0.95; In 0.07 2.98 -0.72; O 1.98 -1.03 -2.21; O -1.96 -0.53 -2.74; In 0.92 -3.26 -0.43; In -1.69 -2.14 2.15; O 1.58 -0.86 3.00", "H's_wavenumbers_cm⁻¹": [1334, 810, 517], "formation_energy_eV": {"r²SCAN": 3.18, "HSE06": 3.16, "DD-PBE0": 3.46, "HISS": 3.78, "HSE06, relaxed": 3.19}, "of_which_the_images'_correction_in_r²SCAN_eV": 0.07, "to_add_for_a_free_energy_eV": {"for its O, against 0.2 bar of O₂": {"100 °C": -0.38}, "for its H, against 0.05 bar of H₂": {"100 °C": 0.28}, "note": "Those two gases can't be in equilibrium together. In H₂, water sets a far lower potential for O, which wasn't calculated."}}, {"charge": "0", "starting_structures": "5, of which 4 gave electrons to the conduction band", "hydrogen_is": "H on metal", "hydrogen": [{"nearest_O_Å": 2.483, "its_metals": "In at 1.86 Å (4 O), In at 2.18 Å (4 O), Sc at 2.46 Å (6 O)", "Bader_charge_e": -0.48}], "trapped_electrons": {"of_the_highest_filled_level": "In with 4 O has 20% (and gains 0.36 e), In with 4 O has 12% (and gains 0.23 e), In with 4 O has 7% (and gains 0.27 e)", "closest_of_those_metals": "In–In at 3.31 Å, against 3.23 in the perfect film"}, "from_the_chosen_site_Å": 0.76, "film's_change": {"furthest_move": "O by 2.83 Å", "move_over_0.5_Å": "1 O", "bonds_broken": "3 In–O", "bonds_made": "4 In–O and 1 Sc–O"}, "trapped_electrons'_Kohn–Sham_level_eV": {"r²SCAN": -0.2, "HSE06": -0.6, "DD-PBE0": -1.22, "HISS": -1.05}, "formation_energy_eV": {"r²SCAN": 5.35, "HSE06": 5.12, "DD-PBE0": 5.13, "HISS": 5.46}}, {"charge": "−1", "starting_structures": "68, of which 47 gave electrons to the conduction band, 1 trapped their charge elsewhere in the film and 2 went to another place or bonding", "hydrogen_is": "H on metal", "hydrogen": [{"nearest_O_Å": 2.634, "its_metals": "In at 1.97 Å (5 O), In at 2.21 Å (4 O), Sc at 2.37 Å (5 O)", "Bader_charge_e": -0.57}], "trapped_electrons": {"of_the_highest_filled_level": "In with 4 O has 25% (and gains 0.79 e), In with 5 O has 11% (and gains 0.33 e)", "closest_of_those_metals": "In–In at 2.93 Å, against 4.29 in the perfect film"}, "from_the_chosen_site_Å": 0.55, "film's_change": {"furthest_move": "In by 1.24 Å", "move_over_0.5_Å": "1 In and 1 O", "bonds_broken": "2 In–O", "bonds_made": "2 In–O"}, "atoms_within_3.5_Å_xyz": "H 0.00 0.00 0.00; In -1.56 -0.23 1.18; In 1.13 1.89 -0.18; Sc 0.79 -1.06 -1.97; O 1.15 1.47 1.86; O 1.69 0.82 -1.88; O -2.49 0.94 -0.37; In 1.86 -0.59 1.96; O -1.60 -2.27 0.80; O -1.30 -1.33 -2.30; O -0.58 3.08 0.10; O -0.17 -1.07 2.99; O 3.30 -0.02 0.47; In 1.73 -2.98 0.27", "H's_wavenumbers_cm⁻¹": [1132, 803, 708], "trapped_electrons'_Kohn–Sham_level_eV": {"r²SCAN": -0.23, "HSE06": -0.71, "DD-PBE0": -1.34, "HISS": -1.16, "HSE06, relaxed": -0.78}, "formation_energy_eV": {"r²SCAN": 5.32, "HSE06": 4.91, "DD-PBE0": 4.63, "HISS": 5.0, "HSE06, relaxed": 4.87}, "of_which_the_images'_correction_in_r²SCAN_eV": 0.04, "to_add_for_a_free_energy_eV": {"for its O, against 0.2 bar of O₂": {"100 °C": -0.38}, "for its H, against 0.05 bar of H₂": {"100 °C": 0.28}, "note": "Those two gases can't be in equilibrium together. In H₂, water sets a far lower potential for O, which wasn't calculated."}}], "level_(+1/−1)_from_the_conduction_edge_eV": {"r²SCAN": 1.07, "HSE06": 0.88, "DD-PBE0": 0.58, "HISS": 0.61, "HSE06, relaxed": 0.84}, "stable_charge_at_the_conduction_edge,_before_any_hop": {"r²SCAN": "+1", "HSE06": "+1", "DD-PBE0": "+1", "HISS": "+1", "HSE06, relaxed": "+1"}, "those_methods_agree_on_it": true, "formation_energy_of_this_site's_vacancy_with_no_H,_before_any_settling_elsewhere,_by_charge_eV": {"+2": {"r²SCAN": 3.12, "HSE06": 3.28, "DD-PBE0": 3.88, "HISS": 4.39, "HSE06, relaxed": 3.33}, "0": {"r²SCAN": 4.47, "HSE06": 4.25, "DD-PBE0": 4.27, "HISS": 4.79, "HSE06, relaxed": 4.25}}, "energy_of_filling_it_from_H₂,_for_each_H,_with_electrons_at_the_conduction_edge_eV": {"from charge 0 to +1": {"r²SCAN": -1.28, "HSE06": -1.09, "DD-PBE0": -0.81, "HISS": -1.01, "HSE06, relaxed": -1.06}, "from charge +2 to +1": {"r²SCAN": 0.06, "HSE06": -0.12, "DD-PBE0": -0.42, "HISS": -0.61, "HSE06, relaxed": -0.14}}, "notes": ["At charge 0, in r²SCAN, HSE06 and relaxed HSE06, the highest filled level lies over the conduction edge or within 0.6 eV of it, so in a larger cell the band may take its electrons.", "At charge 0, relaxing in HSE06 led to another structure, with a move of 0.9 Å, so that has no value.", "At charge −1, in r²SCAN, the highest filled level lies over the conduction edge or within 0.3 eV of it, so in a larger cell the band may take its electrons.", "At charge −1, a start whose charge was trapped further off, and so doesn't count as this defect's, lay 0.8 eV lower in the search.", "At charge −1, a start in which the vacancy or its H went to another place or bonding lay 0.8 eV lower in the search."], "note_on_the_runs": "A run of rough relaxations has up to four, with the time of all and the steps of the longest.", "run_times": ["rough r²SCAN relaxations of a search, in our DFT code, 34 runs (150 atoms): 68 to 1,186 s each on 4 vCPUs (AMD EPYC, Intel Xeon).", "relaxations with a learned potential, and not DFT, 2 runs (150 atoms): 6 to 8 s each on one shared H100.", "r²SCAN relaxation and single point, in our DFT code, 4 runs (150 atoms): 182 to 278 s each on 8 vCPUs (AMD EPYC, AMD EPYC 9755).", "single points in HSE06, DD-PBE0, HISS, with the search for lower states, in our DFT code, 4 runs (150 atoms): 44 to 116 s each on one H100.", "HSE06 relaxation and single point, in our DFT code, 3 runs (150 atoms): 23 to 59 s each on one H100.", "r²SCAN force constants by finite differences, in our DFT code, 3 runs (150 atoms): 150 to 258 s each on 8 vCPUs (AMD EPYC, Intel Xeon).", "the molecule O₂ in each method, in our DFT code (2 atoms): 246 s on 8 vCPUs (AMD EPYC).", "the molecule H₂ in each method, in our DFT code (2 atoms): 141 s on 8 vCPUs (AMD EPYC).", "HSE06 relaxation and single point, in our DFT code (150 atoms): 766 s on 16 vCPUs (Intel Xeon).", "single points in r²SCAN, HSE06, DD-PBE0, HISS, with the search for lower states, in our DFT code (150 atoms): 118 s on one H100.", "single points in HSE06, with the search for lower states, in our DFT code (150 atoms): 33 s on one H100."]}